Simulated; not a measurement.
{"formula": "Au3Zn2Al2", "space_group": "C2/m", "property": "orbital make-up of the electronic states", "method": {"name": "r²SCAN, with Löwdin's projections of the states", "program": "our DFT code", "known_error": "In our tests on 61 crystals, our DFT code and VASP agreed within 0.05 eV on a centre and 1 point on a share nine times in ten, but another choice of orbitals often changes a share by 10 to 60% of itself, and typically moves a centre by 0.1 eV, or by 0.3 for an early metal's d and 0.7 for a metal's p."}, "notes": ["Our DFT code projects the states on free atoms' orbitals, made orthogonal by Löwdin's method, and our own script averages over energy, so counts and shares are approximate.", "A shell's centre is the mean energy of the middle 80% of its filled states, over all its element's atoms, and its marks are the means around their 10% and 90% points. Its count includes its share of the bonds, so a formally empty shell has one too.", "In our tests against measurement (in arXiv:1505.05245 and arXiv:2007.11150), r²SCAN put the d states of Zn and Cd 1.6 to 3.2 eV too high.", "Energies are from the Fermi level, and states are counted down to −12 eV, or −17 for Zn 3d and Al 3p. A shell may have gaps between its marks, so its centre is a mean and needn't be a level. Weight in a distant band can pull a mark far out, and the centre too.", "Densities of states are of both spins, and are converged to about 5%, except beside narrow peaks and in dips. Those at the Fermi level are averaged over about 0.1 eV, so beside a steep edge they take in its tail.", "These states are calculated without spin–orbit coupling, which would split Au 5d."], "caution": "Some of these results are doubtful; see the notes after them.", "values": {"filled_shells": {"Au 5d": {"electrons_per_atom": 9.7, "centre_eV": -5.72, "lower_mark_eV": -7.4, "upper_mark_eV": -4.2}, "Zn 3d": {"electrons_per_atom": 10.0, "centre_eV": -7.91, "lower_mark_eV": -8.3, "upper_mark_eV": -6.8}, "Al 3p": {"electrons_per_atom": 2.5, "centre_eV": -4.19, "lower_mark_eV": -8.3, "upper_mark_eV": -0.7}}, "states_at_the_fermi_level_per_eV_per_atom": 0.29, "mean_states_per_eV_per_atom_in_ranges_from_the_fermi_level": {"−1.5 to 0 eV": 0.27, "−0.3 to 0 eV": 0.29, "0 to 0.3 eV": 0.29, "0 to 1.5 eV": 0.24}, "shares_at_the_fermi_level_percent": {"Al 3p": 37, "Au 5d": 11, "Zn 3d": 1, "the rest": 52}, "states_at_the_fermi_level_per_eV_per_atom_of_its_element": {"Au 5d": 0.074, "Zn 3d": 0.007, "Al 3p": 0.37}}, "structure": {"cell": {"a": 7.953, "b": 4.141, "c": 7.937, "beta": 115.02}, "sites": [["Au", "2a", 0, 0, 0], ["Au", "4i", 0.262, 0, 0.724], ["Zn", "4i", 0.3664, 0, 0.1343], ["Al", "4i", 0.0976, 0, 0.3751]], "relaxed_in": "r²SCAN", "starting_structure": "a calculated one from the Alexandria database"}, "ground_state": {"method": "r²SCAN", "program": "our DFT code", "energy_above_hull_meV_per_atom": 34, "magnetic_order": "none"}, "notes_on_the_results": {"notes": ["Within 1.5 eV of the Fermi level the density of states, per eV and atom and averaged over about 0.1 eV, is highest (0.29) at −0.05 eV. Within 1.5 eV of the Fermi level it is lowest (0.20) at +0.85 eV.", "The rest of the states lies in shells that aren't named, such as most elements' outer s, or in no orbital, as between the atoms. At the Fermi level it is so large that the named shells are a poor description. Most metals' empty p shells aren't projected on, so their neighbours' counts and shares take in part of that weight."]}, "run_times": {"this_property": ["Our DFT code, r²SCAN single point with density of states (7 atoms, 10×10×10 k-mesh, 19×19×19 k-mesh for the density of states): 60 s on 16 vCPUs (AMD EPYC)."]}}